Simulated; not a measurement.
{"formula": "Ti2WRh9", "space_group": "P4/mmm", "property": "Bader charges", "method": {"name": "r²SCAN, with Bader's analysis of the density", "program": "our DFT code", "known_error": "In our tests on over 100 crystals, our DFT code's and VASP's mean charges of an element differed by 0.01 e in the median, and by about 0.3 e at most, in perchlorates, where our DFT code's match a calculation with all the electrons."}, "notes": ["Sites are numbered by element in the order of the structure's list, and are given only where an element's atoms differ by 0.05 e or more.", "A Bader charge is not an oxidation state: in a salt it's usually smaller, and in an alloy it also counts how the atoms share the space.", "Our own script averages the atoms' charges, and gives any maximum of the density on a bond between two like atoms of a non-metal or metalloid to those atoms.", "Electrons between the atoms, as in an electride, count as an atom's unless the density has a maximum there.", "The values leave out spin–orbit coupling."], "values": {"mean_charges_e": {"Ti": 1.56, "W": 1.15, "Rh": -0.47}, "charges_of_unlike_sites_e": {"Rh1": -0.35, "Rh2": -0.54, "Rh3": -0.54, "Rh4": -0.44}, "mean_basin_volumes_Å3": {"Ti": 9.0, "W": 12.8, "Rh": 15.2}}, "structure": {"cell": {"a": 3.825, "c": 11.475}, "sites": [["Ti", "2g", 0, 0, 0.3377], ["W", "1a", 0, 0, 0], ["Rh", "1c", 0.5, 0.5, 0], ["Rh", "2e", 0, 0.5, 0.5], ["Rh", "2h", 0.5, 0.5, 0.3323], ["Rh", "4i", 0, 0.5, 0.1638]], "relaxed_in": "r²SCAN", "starting_structure": "a calculated one from the Alexandria database"}, "ground_state": {"method": "r²SCAN", "program": "our DFT code", "energy_above_hull_meV_per_atom": 0, "magnetic_order": "none"}, "run_times": {"this_property": ["Our DFT code, r²SCAN single point with Bader charges (12 atoms, 486 k-points): 50 s on 4 vCPUs (Intel Xeon)."]}}